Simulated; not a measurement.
{"formula": "Lu", "space_group": "P6_3/mmc", "property": "plasma frequency and Fermi velocity", "method": {"name": "r²SCAN", "program": "The DFT code and BoltzTraP2 26.3.1", "known_error": "In our tests on 28 metals, its plasma frequencies missed the measured ones by 13% in the median and were mostly too high, most of all in the magnets Fe and FeSn, at 1.7 and 2.6 times the measured."}, "notes": ["BoltzTraP2 interpolated the bands from 630 irreducible k-points. The sums over the Fermi surface are at 300 K, without spin–orbit coupling. The plasma frequency is Drude's, unscreened. All electrons are taken to have one mean free path λ, which isn't calculated. Correlations that make electrons heavier are left out.", "These are the figures of the magnetic order that is given, and can change much with that order.", "The remaining notes are on the crystal's structure and ground state.", "r²SCAN can give a metal moments that are too large, or that the real one lacks, and can choose the wrong order."], "structure": {"cell": {"a": 3.475, "c": 5.603}, "sites": [["Lu", "2c", "1/3", "2/3", 0.25]], "relaxed_in": "r²SCAN", "starting_structure": "a measured one from the Crystallography Open Database"}, "values": {"plasma_frequency_eV": 3.61, "rms_fermi_velocity_1e5_m_per_s": 4.29, "resistivity_times_mean_free_path_1e-16_ohm_m2": 16.5, "lowest_plasma_frequency_eV": 3.39, "highest_plasma_frequency_eV": 4.01, "resistivity_times_mean_free_path_along_best_axis_1e-16_ohm_m2": 13.1, "resistivity_times_mean_free_path_along_worst_axis_1e-16_ohm_m2": 19.0, "spin_polarisation_of_current_percent": -2}, "ground_state": {"method": "r²SCAN", "program": "dft", "energy_above_hull_meV_per_atom": 0, "magnetic_order": "ferromagnetic"}, "notes_on_the_results": {"notes": ["The plasma frequency is 3.39 eV in the ab plane and 4.01 along c, with a root mean square of 3.61.", "The resistivity times λ is 19.0 × 10⁻¹⁶ Ω m² in the ab plane and 13.1 along c, with a harmonic mean of 16.5.", "The mean plasma frequency is 2.53 eV for the majority spin and 2.57 eV for the minority spin, which add in squares. In these sums the two spins have 0.36 and 0.43 states per eV and atom, with root-mean-square velocities of 4.45 and 4.14 × 10⁵ m/s. With one relaxation time, the current's spin polarisation is 2%, in favour of the minority spin."]}, "run_times": {"this_property": ["r²SCAN single point with band energies, 5 runs (2 atoms, 4,332 k-points, spin-polarised): from 25 s (bands at 105 k-points) to 47 s (bands at 630 k-points) on 4 vCPUs (AMD EPYC), summing to 2.8 min.", "BoltzTraP2, band interpolation and Boltzmann transport, 3 runs (2 atoms, 7 bands): from 8 s (105 irreducible k-points) to 10 s (630 irreducible k-points) on 4 vCPUs, summing to 28 s.", "Together these used 13 vCPU-minutes."]}}